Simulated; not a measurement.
{"formula": "Ge2V2O7", "space_group": "C2/c", "property": "altermagnetism and spin splitting", "method": {"name": "r²SCAN+U (U = 1 eV on V)", "program": "dft", "known_error": "Its classing of a given order agreed with a second analysis for all 137 antiferromagnets in our tests, so it is as sure as the calculated order and structure."}, "notes": ["The remaining notes are on the crystal's structure and ground state.", "In our tests on oxides, the gap in r²SCAN with a U missed measured ones by 0.5 eV on average, and was about as often too wide as too narrow.", "r²SCAN+U can choose the wrong magnetic order, or give one to a crystal that really has none."], "values": {"is_altermagnet": false, "largest_spin_moment_within_a_sphere_μB": 1.45, "best_other_order_less_best_altermagnet_meV_per_magnetic_atom": -1.8}, "structure": {"cell": {"a": 7.238, "b": 8.256, "c": 9.985, "beta": 110.05}, "sites": [["Ge", "8f", 0.1966, -0.0024, 0.2058], ["V", "8f", 0.0529, 0.3268, 0.9795], ["O", "4e", 0, 0.0752, 0.25], ["O", "8f", 0.099, 0.4776, 0.1354], ["O", "8f", 0.1482, 0.1833, 0.6152], ["O", "8f", 0.245, 0.1518, 0.099]], "relaxed_in": "r²SCAN+U (U = 1 eV on V)", "starting_structure": "a calculated one from the Materials Project"}, "ground_state": {"method": "r²SCAN+U", "program": "dft", "energy_above_hull_meV_per_atom": 58, "magnetic_order": "antiferromagnetic"}, "notes_on_the_results": {"notes": ["In the calculated order, spins are opposed in all of the V–V pairs at 3.02 Å and in all at 4.38 Å. The real crystal's pattern can be another.", "It isn't an altermagnet, since an inversion takes one spin's atoms to the other's, which makes the two spins' bands the same at every k-point. Of the orders that were searched, the best altermagnet lies 1.8 meV per V higher. That compares the best order of each sort on the structure and k-points of the search's rougher runs, and so leaves out what each gains by relaxing."]}}